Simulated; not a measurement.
{"formula": "LaRh3BAs", "space_group": "Cmcm", "property": "electric field gradients and quadrupole couplings", "method": {"name": "r²SCAN", "program": "dft", "known_error": "In our tests on 74 crystals, 83 quadrupole couplings of various elements lay typically 10% from the measured ones, and within 25% four times in five, though small ones can be far off."}, "notes": ["The gradients are for atoms at rest. Vzz is the tensor's principal value of largest size. A coupling is the size of eQVzz/h, for the isotope's tabulated quadrupole moment Q (Stone, IAEA, INDC(NDS)-0833, 2021). A site's number counts its element's sites in the structure's order."], "caution": "Some of these results are doubtful; see the notes after them.", "structure": {"cell": {"a": 5.73, "b": 12.192, "c": 5.819}, "sites": [["La", "4c", 0, 0.2414, 0.25], ["Rh", "4c", 0, 0.6877, 0.25], ["Rh", "8e", 0.2514, 0, 0], ["B", "4c", 0, 0.519, 0.25], ["As", "4c", 0, 0.8827, 0.25]], "relaxed_in": "r²SCAN", "starting_structure": "a calculated one from the Alexandria database"}, "values": {"sites": {"La": {"Vzz_1e21_V_per_m2": -5.63, "asymmetry": 0.84, "isotope": "139La", "quadrupole_coupling_size_MHz": 28.1, "highest_NQR_line_MHz": 5.56}, "Rh1": {"Vzz_1e21_V_per_m2": -15.0, "asymmetry": 0.46}, "Rh2": {"Vzz_1e21_V_per_m2": -4.42, "asymmetry": 0.58}, "B": {"Vzz_1e21_V_per_m2": 0.53, "asymmetry": 0.44, "isotope": "11B", "quadrupole_coupling_size_MHz": 0.524, "highest_NQR_line_MHz": 0.27}, "As": {"Vzz_1e21_V_per_m2": -11.1, "asymmetry": 0.51, "Vzz_axis": "along b (towards a neighbouring Rh)", "isotope": "75As", "quadrupole_coupling_size_MHz": 83.7, "highest_NQR_line_MHz": 43.7}}}, "ground_state": {"method": "r²SCAN", "program": "dft", "energy_above_hull_meV_per_atom": 70, "magnetic_order": "none"}, "notes_on_the_results": {"notes": ["By Löwdin's projections, As's p orbital along the axis of Vzz holds 1.26 electrons, and the two across it 1.14 each on average. These counts move charge from anions to cations, so they compare only between sites with like neighbours, and to about 0.03 electron. In our tests an imbalance of under 0.2 electron followed the gradient poorly.", "At La, Rh1, Rh2 and B, a coarser mesh of k-points may change the gradient by up to a quarter, or by 0.04 × 10²¹ V/m² where it is small.", "Where the asymmetry is near 1, Vzz's sign and axis say little."]}, "run_times": {"this_property": ["r²SCAN single point with electric field gradients, 2 runs (12 atoms): 10 s (480 k-points) and 15 s (972 k-points) on 16 vCPUs (AMD EPYC).", "r²SCAN single point (12 atoms, 480 k-points): 21 s on 16 vCPUs (Intel Xeon).", "Together these used 12 vCPU-minutes."]}}